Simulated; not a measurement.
{"formula": "TiO2", "space_group": "P4_2/mnm", "property": "point defect", "of": {"defect": "Mg on Ti's site"}, "method": {"name": "HSE06 supercell at one k-point, with the atoms relaxed from where r²SCAN left them after a search in PBEsol, and corrected for its size, with r²SCAN's changes of energy in a larger supercell of 192 atoms", "program": "VASP 6.6.1, with our DFT code for the band gap and the permittivities, and pydefect 0.10.1 for the correction", "known_error": "This sort of defect wasn't checked systematically, but donors' levels deeper than 0.1 eV were 0.3 eV from measured ones on average, and anion vacancies' 0.5 eV; those tests had no larger supercell and no relaxation in the hybrid. This method failed a later check on impurities of many sorts, though it would have passed without the cases in Ge. It missed 11 of 52 measured levels, and we allowed at most a fifth. With each missed one put at a band edge, it was off by 17% of the gap on average, and a guess of mid-gap by 24%. That leaves out 54 more, which it hadn't settled or hadn't been run for. Of the 33 in hosts other than Ge it missed 2, and was off by 9%, against that guess's 24%."}, "notes": ["Charges from 0 to −2 were calculated, in a supercell of 78 atoms whose images lie 9.7 Å apart. There, at one mean-value k-point, away from Γ, VASP relaxed 14 defect structures with PBEsol, and then, with r²SCAN, the best at each charge that the defect held. A relaxation stops, often at its first step in the second functional, once it is predicted to gain under 4 meV more in the first or 8 meV in the second, and that gain is counted. One that runs out of steps may have up to 50 meV left. The size correction (after Kumagai and Oba) uses a static permittivity of over 200.", "This Mg has no valence electron left to give once the defect's charge is −2, so at 0 the further holes are on the host's atoms. Only the nearest neighbours are listed, so longer bonds may be left out.", "In such a compound of Ti, HSE06's gap may be too wide as well as too narrow, and the levels' depths err with it.", "The remaining notes are on the crystal's structure and ground state.", "A real form can lie above another if it is made at high pressure or temperature. DFT can also misrank two forms, as r²SCAN puts rutile above anatase, and hcp Co above bcc.", "The gap in r²SCAN is typically 20 to 30% too narrow, by our tests."], "structure": {"cell": {"a": 4.597, "c": 2.954}, "sites": [["Ti", "2a", 0, 0, 0], ["O", "4f", 0.3046, 0.3046, 0]], "relaxed_in": "r²SCAN", "starting_structure": "a measured one from the Crystallography Open Database"}, "values": {"host_band_gap_eV": 3.4, "stable_charges": [0, -2], "further_charges_may_be_stable": true, "transition_levels": [{"charges": "0/-2", "above_valence_band_eV": 0.44, "below_conduction_band_eV": 2.96}]}, "ground_state": {"method": "r²SCAN", "program": "our DFT code", "energy_above_hull_meV_per_atom": 14, "magnetic_order": "none"}, "notes_on_the_results": {"notes": ["VASP then relaxed the perfect cell and two of the defect's structures in HSE06, on the same lattice. The perfect cell's atoms moved by up to 0.01 Å, which gained 0.03 eV, and the defect's structures were given the same moves beforehand. The valence-band top is the perfect cell's highest level, moved by r²SCAN's step from its k-point to the true top. The gap of 3.40 eV is HSE06's by our DFT code on r²SCAN's structure, plus the 0.02 eV by which relaxing widened it at the cell's k-point.", "With r²SCAN, VASP also relaxed the states that are stable or nearly so in a larger supercell, of 192 atoms whose images lie 13.0 Å apart, and corrected them likewise. That changed their energies by 0.00 eV at 0 and +0.09 eV at −2. HSE06 wasn't run in that cell, and its energies at those charges are given the same changes.", "As the Fermi level rises through the gap, the defect's charge goes from 0 to −2. (0/−2) lies 0.44 eV above the valence-band top and 2.96 eV below the conduction-band bottom. It takes more than one electron at once (negative U), and there the charge −1 lies 0.44 eV higher by a hydrogen-like estimate. No positive state was found to be stable in the gap.", "Counting from the valence-band top, the study from r²SCAN's energies, in HSE06's gap of 3.38 eV on r²SCAN's structure, has (0/−2) at 0.18 eV.", "At a charge of −2, it has 6 O at 2.05 Å, where Ti had 6 O at 1.94 to 1.99 Å. At a charge of 0, it has 6 O at 1.93 to 2.10 Å, where Ti had 6 O at 1.94 to 1.99 Å, and one O atom has moved 1.0 Å off its site, and two O have formed a bond of 1.46 Å.", "The defect's own relaxation in HSE06 gained 0.07 eV at 0 and 0.01 eV at −2.", "No run was made at a positive charge, since the search stops where PBEsol shows no level of the defect's own for more holes, so such a state isn't ruled out.", "The functionals r²SCAN, HSE06 and DD-RSH-CAM agree that this defect can turn negative (an acceptor level), and that it is stable at a charge of 0 and −2. A level counts here however deep it is, and needn't dope the crystal. Further charges may be stable in each. The one level that can be compared is (0/−2): r²SCAN, HSE06 and DD-RSH-CAM put it 5%, 13% and 19% of the way up their gaps, and differ by 14% of the gap. These results aren't independent: each hybrid starts from r²SCAN's structures and spins and tries no other charge, and r²SCAN takes HSE06's band edges.", "Across a series of dopants on Ti's site in this crystal, r²SCAN, HSE06 and DD-RSH-CAM mostly agree on the trend of the levels that all three give as values. Among 10 dopants, 41 pairs of those levels have the same charges and lie at least 5% of the gap apart in some functional, and all three put 37 of these pairs in the same order. That leaves out any level that one of them doesn't settle, on which they may agree less. On whether a dopant can turn positive, negative, both or neither anywhere in the gap, they agree for 12 of the 13 whose stable charges all three give.", "The remaining notes are on the crystal's structure and ground state.", "The crystal lies 14 meV per atom above another structure of this formula, a measured one (COD 7206075) in space group I4_1/amd."]}, "run_times": {"this_property": ["Our DFT code, r²SCAN single point (6 atoms, 144 k-points): 5 s on 4 vCPUs (AMD EPYC).", "Our DFT code, HSE06 single point with band energies (6 atoms, 200 k-points, bands at 3 k-points): 17 s on 16 vCPUs (AMD EPYC).", "Our DFT code, r²SCAN single point with band energies (6 atoms, 490 k-points, bands at 4 k-points): 9 s on 4 vCPUs (Intel Xeon).", "Our DFT code, r²SCAN DFPT Γ-point phonons, permittivity and Born charges with their ground state (6 atoms, 216 k-points, further k-points of its own for the field's response): 23 s on 4 vCPUs (AMD EPYC).", "Our DFT code, r²SCAN DFPT Γ-point phonons with their ground state (6 atoms, 882 k-points): 14 s on 16 vCPUs (AMD EPYC).", "pydefect, finite-size charge corrections, 15 runs: 1 to 3 s each on 4 vCPUs (AMD EPYC), summing to 30 s.", "Its runs, timed or not, include those on the perfect crystal, and the semilocal search for the defect's structures."]}}